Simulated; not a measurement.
{"formula": "HfSiO4", "space_group": "I4_1/amd", "property": "phonon-limited carrier mobility", "of": {"carriers": "electrons"}, "method": {"name": "Iterated Boltzmann equation with all phonons and electron–phonon matrix elements in PBEsol at the structure given, dipoles and quadrupoles included, on bands that our own script fitted to HSE06's, without spin–orbit coupling", "program": "ABINIT 10.8.3, and our DFT code for HSE06's bands", "known_error": "It leaves out defects and polarons, and in our tests on oxides of early transition metals, for KTaO₃'s and anatase's electrons, it gave five and eight times the measured mobilities."}, "notes": ["The conductivity mass is the harmonic mean over three axes.", "Values without an axis are means over directions.", "The acoustic phonons' share is that of the resistivity's mean over directions, on the coarser mesh of wavevectors.", "The remaining notes are on the crystal's structure and ground state.", "The gap in r²SCAN is typically 20 to 30% too narrow, by our tests."], "caution": "Some of these results are doubtful; see the notes after them.", "values": {"drift_mobility_300K_cm2_per_V_s": 6.5, "drift_mobility_by_axis_300K_cm2_per_V_s": {"a": 9.1, "c": 1.2}, "weighted_mobility_300K_cm2_per_V_s": 180, "diffusion_coefficient_300K_cm2_per_s": 0.17, "momentum_relaxation_time_300K_fs": 7.8, "acoustic_branches_share_of_resistance_to_nearest_5_percent": 5, "conductivity_mass_300K_in_electron_masses": 2.1, "conductivity_mass_by_axis_300K_in_electron_masses": {"a": 1.5, "c": 12}, "density_of_states_mass_of_all_valleys_300K_in_electron_masses": 9.3, "effective_density_of_states_300K_1e19_per_cm3": 71, "modelled_seebeck_coefficient_at_1e18_per_cm3_300K_microvolt_per_K": -700, "modelled_highest_power_factor_300K_microwatt_per_cm_K2": 13, "electronic_permittivity": 3.5, "static_permittivity": 12.3, "highest_phonon_energy_meV": 138}, "structure": {"origin_choice": 2, "cell": {"a": 6.582, "c": 5.971}, "sites": [["Hf", "4a", 0, 0.75, 0.125], ["Si", "4b", 0, 0.25, 0.375], ["O", "16h", 0, 0.0654, 0.1949]], "relaxed_in": "r²SCAN", "starting_structure": "a measured one from the Crystallography Open Database"}, "ground_state": {"method": "r²SCAN", "program": "our DFT code", "energy_above_hull_meV_per_atom": 0, "magnetic_order": "none"}, "notes_on_the_results": {"notes": ["The electrons lie in 16 valleys near k = (0.5, 0.42, 0.42) in the cell's reciprocal vectors. The band nearest the gap holds 78% of the electrons, and the next bands hold the rest. The valleys' places and number are PBEsol's.", "The permittivities are PBEsol's, with its gap widened by 1.91 eV, as much as HSE06 widens it between PBEsol's edges. 1/ε∞ − 1/ε₀, together with the polar phonons' energy, sets how strongly those of long wavelength scatter. At shorter wavelengths the scattering keeps more of PBEsol's own screening.", "The Seebeck coefficient and the power factor are from a model with these carriers alone, in which the conductivity is a power of the energy, fitted to the Boltzmann equation's solution. The power factor is the highest within the doping that the model covers, at about 4 × 10²⁰ per cm³. The model leaves out scattering by dopants, screening by their carriers, and phonon drag. In our tests on 19 samples of seven crystals, within the doping that it covers, it gave 0.3 to 1.4 times the measured Seebeck coefficients, and typically 0.8 times. It gave 1.2 to 6 times four measured power factors. Whether a crystal with so wide a gap can be doped that far isn't calculated. With a third as many wavevectors the power factor is 18% higher.", "With PBEsol's own bands (conductivity mass 2.3 mₑ) and electronic permittivity (3.9), the mobility would be about the same. With a third as many wavevectors for the carriers, the mobility is 13% higher, so a finer mesh would probably lower it further. That is for the mean. The coarser mesh gives 10 in the basal plane and 1.4 along c.", "The electrons are scattered so strongly that they may be trapped as polarons and hop. Their mobility would then be far lower than this."]}, "run_times": {"this_property": ["ABINIT, PBEsol search for band valleys with its ground state (12 atoms): 13 min on 32 vCPUs (AMD EPYC).", "ABINIT, PBEsol DFPT electron–phonon coupling with its ground state and iterative Boltzmann mobilities (12 atoms, 3×3×3 q-mesh, k-meshes up to 18×18×18 near the band edge): 3.8 h on 60 vCPUs (AMD EPYC)."]}}